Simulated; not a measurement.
{"title": "H₂O breaking the Si–N back bond (to *N) of (*N)₂(*NH)SiF, on β-Si₃N₄(0001) with 6.0 F and 6.0 NH per nm²", "sort": "cleavage of a back bond", "process": "chemical etching, by neutral molecules or atoms in a vacuum, with no ions, light or solvent", "equation": "(*N)₂(*NH)SiF + H₂O(g) → (*N)(*NH)SiF(OH) + *NH", "notation": "A star marks an atom that is bound to the rest of the solid, a dot a dangling bond, and (g) one molecule or atom in the gas.", "surface": "β-Si₃N₄(0001) with 6.0 F and 6.0 NH per nm².", "molecules": ["H₂O, water"], "series": [{"series": "A molecule breaks one of a surface atom's bonds (the proton's relay: none; the surface: β-Si₃N₄(0001) with 6.0 F and 6.0 NH per nm²; the site: 1; the bond: to *N (a back bond); the atom's end groups: F; the atom's bonds to the solid: 3)", "what_changes": "the etchant", "here": "H₂O"}, {"series": "A molecule breaks one of a surface atom's bonds (the etchant: H₂O; the proton's relay: none; the surface: β-Si₃N₄(0001) with 6.0 F and 6.0 NH per nm²; the site: 1; the atom's end groups: F; the atom's bonds to the solid: 3; the kind of bond: one to the solid)", "what_changes": "the bond", "here": "to *N (a back bond)"}, {"series": "A molecule breaks one of a surface atom's bonds (the etchant: H₂O; the proton's relay: none; the atom's end groups: F; the atom's bonds to the solid: 3; the kind of bond: one to the solid)", "what_changes": "the surface and its site, and where an atom has unlike bonds the one that breaks", "here": "β-Si₃N₄(0001) with 6.0 F and 6.0 NH per nm²; site 1; (*N)₂(*NH)SiF; bond to *N (a back bond)"}, {"series": "A molecule breaks one of a surface atom's bonds (the etchant: H₂O; the proton's relay: none; the surface: β-Si₃N₄(0001) with 6.0 F and 6.0 NH per nm²; the site: 1; the atom's end groups at first: F; the kind of bond: one to the solid; the earlier steps' gas: HF)", "what_changes": "the number of earlier steps on that atom, and where an atom has unlike bonds the one that breaks", "here": "0, (*N)₂(*NH)SiF, bond to *N (a back bond)"}, {"series": "A molecule breaks one of a surface atom's bonds (the etchant: H₂O; the proton's relay: none; the surface: β-Si₃N₄(0001) with 6.0 X and 6.0 NH per nm²; the site: 1; the bond: to *N (a back bond); the atom's end groups: X; the atom's bonds to the solid: 3)", "what_changes": "the halogen X", "here": "F"}], "method": {"slab": "The slab was cut from the bulk crystal, with five atomic planes. Its lowest layers are held at the bulk's places, and their cut bonds are capped with H. Its top was annealed with the learned potential PET-MAD-S 1.6, and r²SCAN+rVV10 then chose among several forms. For this record DFT relaxed all but the 60 held atoms of the slab's 141 (Si₄₅N₆₀H₂₇F₉), in a periodic cell of 13.16 by 13.16 Å at 120° (1.50 nm²) that is 22.5 Å high. The cell's sides and the held atoms' places were set beforehand, with our DFT code, another plane-wave PAW code.", "dft": "Plane-wave PAW DFT in VASP 6.6.1, with a cutoff of 500 eV, the Γ point alone, Gaussian smearing of 0.01 eV and a dipole correction. Each gas is one molecule in a box, at the same cutoff. The PAW datasets are VASP's F_GW_new, H_GW, N_GW_new, O_GW_new and Si, whose projectors are applied in real space on slabs. Structures were converged on r²SCAN+rVV10's own forces, to 0.03 eV/Å unless a doubt says otherwise, by our optimiser, in which a learned potential only chooses the next point. Each energy is then a single point from a fresh start, with its total moment held at a whole number. Where a closed shell on a slab had orbitals that polarise easily, or a narrow gap, a start with opposed moments was tried too, and a triplet if that won, if the gap was narrow or, in r²SCAN+rVV10, if one atom had filled and empty levels close together. A molecule with a small gap was tried at other total moments. Other methods began from r²SCAN+rVV10's moments, and on a slab kept an open shell's total. The lowest state is given, and that search can miss a lower one. The values in HSE06-D3(BJ), rev-vdW-DF2 and RPBE are such single points on r²SCAN+rVV10's structures, and not those methods' own minima or saddles. RPBE has no dispersion term, so can put a state that dispersion binds, as it does a large adsorbed molecule, far too high. Short launches in RPBE start each run, seed its spins, and print the charges of r²SCAN+rVV10's orbitals, which they then hold still. Their energies and forces, of which VASP can warn, aren't used. HSE06's exact exchange is on VASP's coarser grid (PRECFOCK = Fast), which by an estimate puts about 1% of such cases off by 0.02 to 0.05 eV, or over 10% of a small value.", "search": "Paths were searched with the potential PET-MAD (PET-MAD-S 1.6, learned from r²SCAN without spin), with D3(BJ) added. From 2 choices of reacting atoms it relaxed 97 poses with the bonds half made, tried to climb from 3 of them to saddles, and drove the bonds from 10 other starts, and found 9 paths, repeats included. 5 of the lowest paths were then tried in DFT. The record gives one that runs downhill from the gas if there is one, and otherwise the lowest, preferring those without side reactions. Each saddle has a negative curvature in DFT, and was followed down on both sides. A lower path, or another reaction altogether, may exist. Any barrier between the gas and the path's start wasn't searched for in DFT. Beside those counts, a second search from 23 new starts, with another learned potential, offered DFT two further paths. The path that is given came from it. The lowest product was also sought by a second search, from new starts.", "clusters": "A value “on a cluster” is the slab's in HSE06-D3(BJ), plus the named method's less HSE06-D3(BJ)'s on H12FN3OSi3, which is cut from each structure around the reacting atoms, with H on its 9 cut bonds. A gas is its own cluster. Those runs are PySCF's, all-electron and scalar-relativistic (X2C), with density fitting and no counterpoise correction. The functionals are in x2c-TZVPPall with added diffuse functions, and the VV10 and rVV10 terms are evaluated on densities that were converged without them. CCSD(T) is on restricted Hartree–Fock orbitals in x2c-TZVPPall, with a frozen core, and without the empty natural orbitals that MP2 and HSE06 hardly fill. MP2 adds those orbitals and the step to x2c-QZVPPall with diffuse functions, without extrapolating. Whatever the cluster leaves out, such as most of a molecule's binding by dispersion, stays the hybrid's. As a test of the cut, the change from r²SCAN+rVV10 to HSE06-D3(BJ) in the barrier differs by 0.03 eV between cluster and slab, or 1% of that value. In six steps of deposition, ωB97M-V's values on a cluster lay a mean 0.07 eV (6%) from its values on the whole slab in our DFT code, mostly binding more, and 0.19 eV (25%) for one adsorption.", "zero_point_terms": "They are harmonic, from the vibrations of 11 atoms at and around the reacting bonds, with all the others held. DFT's are from central differences of 0.03 Å, which soften the turning of an X–H, so that a free H₂'s or HF's reads up to about 200i cm⁻¹. "}, "known_errors": ["Where 17 saddles from the same search were set against experiments, mostly for small molecules on silicon and metals, r²SCAN+rVV10's energy from the gas was off by 0.38 eV on average (70% of their mean size), and too low in 16. Against seven measured activation energies of eliminations from silanes, halodisilanes and germanes in the gas, r²SCAN+rVV10 with zero-point terms was off by 0.18 eV on average (8%), and missed our mark on the changes between like reactions (0.28 eV off, or about 100% of their mean size). On those molecules ωB97M-V (7%) and CCSD(T) (5%) met our marks. The highest step of one atom's removal didn't predict the measured activation energies of eight whole etches of Si and SiO₂, and missed our mark. Three of those, all by halogens or their atoms, had a stage for which no path to a stable product was found, and the other five were off by 0.8 eV on average (about 80%). These checks, and any counts of repeated searches, are from calculations in our DFT code, another code. The quickest 26 of 28 steps that were searched afresh in both codes had the same sort of outcome, though in one a search found only a part of the path. Their r²SCAN+rVV10 barriers and other energies differed by a mean 0.018 eV (under 2%), and by at most 0.05 eV but for two reaction energies (0.13 and 0.28 eV), whose searches probably found different products. The other 2 weren't compared.", "In a random 44 steps with a whole barrier, a harder search from another seed moved that by a mean 0.04 eV (3%), and lowered no highest saddle by over 0.05 eV, but in two it found only a barrier 0.3 or 0.5 eV (5 or 48%) higher. Of eight with a partial or stray path, it lowered one by 1.05 eV (75% of those barriers' mean). Of 11 with no barrier, it gave a saddle in one. ", "Energies are electronic ones, extrapolated to no smearing, with no zero-point, thermal or entropy terms and no spin–orbit coupling. They hold for this slab and coverage, and the slab's size wasn't varied for this case."], "reacting_bonds": {"mechanism_searched": "The reacting Si atom gains OH, and the N atom from which it parts gains H.", "site_and_mechanism": "directly", "bonds_to_form": ["Si85–O142", "N94–H143"], "bonds_to_break": ["O142–H143", "Si85–N94"]}, "outcome": "Two saddles were found on the path.", "values": [{"quantity": "barrier", "definition": "The energy of saddle 1 less that of the path's start. It's the path's largest rise from a minimum to a later saddle.", "eV": {"r²SCAN+rVV10": 1.74, "CCSD(T) on a cluster": 1.92, "HSE06-D3(BJ)": 1.83, "rev-vdW-DF2": 1.68, "RPBE": 1.92, "ωB97M-V on a cluster": 1.86}, "agreement": "The slab's 3 methods with dispersion span 0.15 eV, or 9% of r²SCAN+rVV10's value.", "zero_point_term_to_add_eV": {"r²SCAN+rVV10": -0.04}}, {"quantity": "saddle's energy from the gas", "definition": "The energy of saddle 1 less that of the reactants apart. It's negative where the saddle lies below the gas's level.", "eV": {"r²SCAN+rVV10": 1.29, "CCSD(T) on a cluster": 1.56, "HSE06-D3(BJ)": 1.44, "rev-vdW-DF2": 1.29, "RPBE": 1.86, "ωB97M-V on a cluster": 1.48}, "agreement": "The slab's 3 methods with dispersion agree on the sign, and span 0.15 eV, or 12% of r²SCAN+rVV10's value. RPBE, without dispersion, has the same sign as r²SCAN+rVV10.", "zero_point_term_to_add_eV": {"r²SCAN+rVV10": 0.02}}, {"quantity": "reverse barrier", "definition": "The energy of saddle 1 less that of the path's end. It's the largest such rise on the way back from the path's end.", "eV": {"r²SCAN+rVV10": 0.63, "CCSD(T) on a cluster": 0.77, "HSE06-D3(BJ)": 0.66, "rev-vdW-DF2": 0.47, "RPBE": 0.33, "ωB97M-V on a cluster": 0.75}, "agreement": "The slab's 3 methods with dispersion span 0.19 eV, or 30% of r²SCAN+rVV10's value.", "zero_point_term_to_add_eV": {"r²SCAN+rVV10": -0.11}}, {"quantity": "adsorption energy", "definition": "The energy of the path's start less that of the reactants apart. It's negative where the gas binds, before it reacts. Only places near the reacting sites were searched.", "eV": {"r²SCAN+rVV10": -0.45, "CCSD(T) on a cluster": -0.36, "HSE06-D3(BJ)": -0.39, "rev-vdW-DF2": -0.39, "RPBE": -0.06, "ωB97M-V on a cluster": -0.38}, "agreement": "The slab's 3 methods with dispersion agree on the sign, and span 0.06 eV, or 13% of r²SCAN+rVV10's value. RPBE, without dispersion, has the same sign as r²SCAN+rVV10.", "zero_point_term_to_add_eV": {"r²SCAN+rVV10": 0.07}}, {"quantity": "reaction energy", "definition": "The energy of the path's end less that of the reactants apart. It's negative where the step releases energy. The product is the minimum in which this path ends, and may not be the lowest.", "eV": {"r²SCAN+rVV10": 0.65, "CCSD(T) on a cluster": 0.79, "HSE06-D3(BJ)": 0.78, "rev-vdW-DF2": 0.82, "RPBE": 1.53, "ωB97M-V on a cluster": 0.73}, "agreement": "The slab's 3 methods with dispersion agree on the sign, and span 0.17 eV, or 26% of r²SCAN+rVV10's value. RPBE, without dispersion, has the same sign as r²SCAN+rVV10.", "zero_point_term_to_add_eV": {"r²SCAN+rVV10": 0.13}}, {"quantity": "reaction energy to the lowest product found", "definition": "The same equation's energy, to the lowest product of a separate search over sites and conformers, which a learned potential proposed and DFT relaxed. No path to that product was calculated. This case's series take this value. Its route or site: directly. In it N79 is bonded to H143, Si43 and Si67; Si85 is bonded to F133, O142, N99 and N94; O142 is bonded to H144 and Si85; H143 is bonded to N79.", "eV": {"r²SCAN+rVV10": 0.01, "HSE06-D3(BJ)": 0.16, "rev-vdW-DF2": 0.12, "RPBE": 0.52}, "agreement": "The slab's 3 methods with dispersion agree on the sign, and span 0.15 eV."}], "rate_constants": {"about": "log₁₀ of rates in s⁻¹ over one saddle at one site, by harmonic transition-state theory. Each takes its method's energies, and r²SCAN+rVV10's quantum vibrations of the atoms that the zero-point terms cover, with those under 50 cm⁻¹ raised to that. The spread is that of the methods with dispersion. It isn't the whole error, since tunnelling, other paths, anharmonic motion and the other atoms' entropy are left out. None is given where a barrier is too low for the theory, or from a molecule that the method binds by under 3kT. They haven't been checked against measurements, and aren't rates of growth or etching.", "tables": [{"of": "From the gas over saddle 1. It's for a free site and an ideal gas at 1 Torr, and holds while adsorbed molecules mostly desorb again. None is given where they would mostly fill the site.", "rates": [{"celsius": 25, "log10_per_second": {"r²SCAN+rVV10": -20.0, "CCSD(T) on a cluster": -24.6, "HSE06-D3(BJ)": -22.6, "rev-vdW-DF2": -20.1, "RPBE": -29.8, "ωB97M-V on a cluster": -23.4}, "spread_in_decades": 4.6}, {"celsius": 250, "log10_per_second": {"r²SCAN+rVV10": -10.8, "CCSD(T) on a cluster": -13.5, "HSE06-D3(BJ)": -12.3, "rev-vdW-DF2": -10.9, "RPBE": -16.4, "ωB97M-V on a cluster": -12.8}, "spread_in_decades": 2.7}, {"celsius": 600, "log10_per_second": {"r²SCAN+rVV10": -5.8, "CCSD(T) on a cluster": -7.4, "HSE06-D3(BJ)": -6.7, "rev-vdW-DF2": -5.8, "RPBE": -9.2, "ωB97M-V on a cluster": -7.0}, "spread_in_decades": 1.6}]}, {"of": "From the path's start over saddle 1. The molecule can desorb instead, so this doesn't rank gases by how readily they react.", "rates": [{"celsius": 25, "log10_per_second": {"r²SCAN+rVV10": -17.4, "CCSD(T) on a cluster": -20.5, "HSE06-D3(BJ)": -19.0, "rev-vdW-DF2": -16.4, "RPBE": null, "ωB97M-V on a cluster": -19.5}, "spread_in_decades": 4.1}, {"celsius": 250, "log10_per_second": {"r²SCAN+rVV10": -5.5, "CCSD(T) on a cluster": -7.3, "HSE06-D3(BJ)": -6.4, "rev-vdW-DF2": -4.9, "RPBE": null, "ωB97M-V on a cluster": -6.7}, "spread_in_decades": 2.4}, {"celsius": 600, "log10_per_second": {"r²SCAN+rVV10": 0.8, "CCSD(T) on a cluster": -0.2, "HSE06-D3(BJ)": 0.3, "rev-vdW-DF2": 1.2, "RPBE": null, "ωB97M-V on a cluster": 0.1}, "spread_in_decades": 1.4}]}, {"of": "Backwards from the path's end over saddle 1.", "rates": [{"celsius": 25, "log10_per_second": {"r²SCAN+rVV10": 3.5, "CCSD(T) on a cluster": 1.2, "HSE06-D3(BJ)": 3.1, "rev-vdW-DF2": 6.3, "RPBE": 8.6, "ωB97M-V on a cluster": 1.5}, "spread_in_decades": 5.1}, {"celsius": 250, "log10_per_second": {"r²SCAN+rVV10": 7.4, "CCSD(T) on a cluster": 6.1, "HSE06-D3(BJ)": 7.2, "rev-vdW-DF2": 9.0, "RPBE": 10.3, "ωB97M-V on a cluster": 6.2}, "spread_in_decades": 2.9}, {"celsius": 600, "log10_per_second": {"r²SCAN+rVV10": 9.4, "CCSD(T) on a cluster": 8.7, "HSE06-D3(BJ)": 9.3, "rev-vdW-DF2": 10.4, "RPBE": 11.2, "ωB97M-V on a cluster": 8.8}, "spread_in_decades": 1.7}]}]}, "states": {"about": "All of these are r²SCAN+rVV10's, unless a key names another method. An atom's number is its place in the cell, and a bonded neighbour is any atom within about 1.3 times the sum of the covalent radii, which at a saddle can be a mere contact. Energies count from the surface before the step, with any arriving gas far away. An imaginary wavenumber is from DFT's curvature along a direction that the optimiser's model gave, so its size is roughly a lower limit. Stiff vibrations are the harmonic ones above 1300 cm⁻¹, of the atoms around the reacting bonds alone. A slab's gap and edges are those of the whole thin slab at its k-points, surface states and underside included, so they aren't the material's own. Where a molecule has no bound empty level, its LUMO is a state of its box. The dipole is the whole cell's, and is positive where its positive end is on top. Bader's charges are from VASP's smooth valence density, in basins that critic2 found, and in tests lay up to 0.23 e from those of our DFT code (about 6% of Si's, and 10% of H's). ", "in_order": [{"state": "the surface before the step", "is": "a minimum", "lengths_Å": {"Si85–N94": 1.71}, "stiff_vibrations_per_cm": [3535], "bonded_neighbours_Å": {"Si85": "F133 1.60, N99 1.69, N94 1.71, N79 1.72", "N94": "Si91 1.71, Si88 1.71, Si85 1.71"}, "bader_charges_e": {"Si85": 3.15, "N94": -2.32}, "gap_eV": {"r²SCAN+rVV10": 4.59, "HSE06-D3(BJ)": 5.01}, "band_edges_from_the_vacuum_eV": {"r²SCAN+rVV10": {"highest_filled": -6.26, "lowest_empty": -1.67}, "HSE06-D3(BJ)": {"highest_filled": -6.91, "lowest_empty": -1.9}}, "dipole_e_Å": -0.94}, {"state": "the arriving gas", "is": "a molecule of H₂O", "lengths_Å": {"O142–H143": 0.96}, "stiff_vibrations_per_cm": [1629, 3778, 3882], "bonded_neighbours_Å": {"O142": "H143 0.96, H144 0.96", "H143": "O142 0.96"}, "bader_charges_e": {"O142": -1.25, "H143": 0.62}, "homo_lumo_gap_eV": {"r²SCAN+rVV10": 7.19, "HSE06-D3(BJ)": 7.95}}, {"state": "the path's start", "is": "a minimum", "energy_eV": -0.45, "lengths_Å": {"Si85–O142": 4.21, "N94–H143": 4.17, "O142–H143": 0.96, "Si85–N94": 1.72}, "stiff_vibrations_per_cm": [1607, 3349, 3747, 3851], "bonded_neighbours_Å": {"Si85": "F133 1.60, N99 1.69, N94 1.72, N79 1.72", "N94": "Si91 1.71, Si88 1.72, Si85 1.72", "O142": "H144 0.96, H143 0.96", "H143": "O142 0.96"}, "bader_charges_e": {"Si85": 3.15, "N94": -2.32, "O142": -1.28, "H143": 0.66, "sum over the atoms from the gas": 0.02}, "gap_eV": {"r²SCAN+rVV10": 4.6, "HSE06-D3(BJ)": 5.02}, "dipole_e_Å": -0.63}, {"state": "saddle 1", "is": "a saddle", "energy_eV": 1.29, "lengths_Å": {"Si85–O142": 1.91, "N94–H143": 1.2, "O142–H143": 1.36, "Si85–N94": 1.85}, "angles_deg": {"H143–O142–Si85": 71, "N94–Si85–O142": 77, "O142–H143–N94": 133, "Si85–N94–H143": 76}, "imaginary_wavenumber_per_cm": 889, "stiff_vibrations_per_cm": [1403, 1823, 3519, 3810], "bonded_neighbours_Å": {"Si85": "F133 1.65, N99 1.71, N79 1.82, N94 1.85, O142 1.91", "N94": "H143 1.20, Si88 1.76, Si91 1.77, Si85 1.85", "O142": "H144 0.96, Si85 1.91", "H143": "N94 1.20"}, "bader_charges_e": {"Si85": 3.15, "N94": -2.18, "O142": -1.33, "H143": 0.55, "sum over the atoms from the gas": -0.17}, "gap_eV": {"r²SCAN+rVV10": 4.6, "HSE06-D3(BJ)": 4.99}, "dipole_e_Å": -0.81}, {"state": "intermediate 1", "is": "a minimum", "energy_eV": 1.01, "lengths_Å": {"Si85–O142": 1.71, "N94–H143": 1.03, "O142–H143": 2.32, "Si85–N94": 1.91}}, {"state": "saddle 2", "is": "a saddle", "energy_eV": 1.06, "lengths_Å": {"Si85–O142": 1.68, "N94–H143": 1.03, "O142–H143": 3.2, "Si85–N94": 2.02}, "angles_deg": {"H143–O142–Si85": 47, "N94–Si85–O142": 127, "O142–H143–N94": 87, "Si85–N94–H143": 98}, "stiff_vibrations_per_cm": [3343, 3481, 3817], "bonded_neighbours_Å": {"Si85": "O142 1.68, F133 1.70, N99 1.77, N79 1.78, N94 2.02", "N94": "H143 1.03, Si91 1.82, Si88 1.82, Si85 2.02", "O142": "H144 0.96, Si85 1.68", "H143": "N94 1.03"}, "bader_charges_e": {"Si85": 3.16, "N94": -2.0, "O142": -1.41, "H143": 0.47, "sum over the atoms from the gas": -0.33}, "gap_eV": {"r²SCAN+rVV10": 4.56, "HSE06-D3(BJ)": 5.0}, "dipole_e_Å": -0.81}, {"state": "the path's end", "is": "a minimum", "energy_eV": 0.65, "lengths_Å": {"Si85–O142": 1.62, "N94–H143": 1.01, "O142–H143": 3.76, "Si85–N94": 3.05}, "stiff_vibrations_per_cm": [3490, 3572, 3847], "bonded_neighbours_Å": {"Si85": "F133 1.62, O142 1.62, N99 1.70, N79 1.73", "N94": "H143 1.01, Si91 1.69, Si88 1.69", "O142": "H144 0.96, Si85 1.62", "H143": "N94 1.01"}, "bader_charges_e": {"Si85": 3.17, "N94": -2.01, "O142": -1.48, "H143": 0.48, "sum over the atoms from the gas": -0.33}, "gap_eV": {"r²SCAN+rVV10": 4.62, "HSE06-D3(BJ)": 5.02}, "dipole_e_Å": -0.86}]}, "structures": {"about": "Positions in Å of the reacting groups and the atoms that hold them, with the vacuum along +z. The minima and saddles are r²SCAN+rVV10's. The slab is periodic in its plane, so two bonded atoms may be printed a cell apart.", "the path's start": "N79 1.98 1.40 11.54; Si85 1.53 2.23 12.98; Si88 3.88 4.03 12.98; Si91 1.16 5.17 12.98; N94 2.19 3.80 13.14; N99 -0.16 2.38 12.95; F133 2.03 1.40 14.26; O142 -1.81 3.65 15.12; H143 -1.17 4.20 15.57; H144 -2.07 2.96 15.75", "saddle 1": "N79 1.96 1.41 11.60; Si85 1.51 2.11 13.21; Si88 3.95 4.05 12.97; Si91 1.14 5.19 12.96; N94 2.23 3.82 13.26; N99 -0.16 2.30 12.93; F133 2.60 1.14 13.98; O142 1.15 2.67 15.01; H143 1.95 3.60 14.40; H144 1.60 2.13 15.66", "saddle 2": "N79 1.90 1.34 11.60; Si85 1.42 1.87 13.23; Si88 3.96 4.01 12.97; Si91 1.09 5.10 12.97; N94 2.21 3.72 13.37; N99 -0.12 2.65 12.85; F133 2.85 1.38 14.01; O142 0.60 1.04 14.43; H143 2.23 3.79 14.39; H144 1.17 0.51 14.99", "the path's end": "N79 1.81 1.20 11.57; Si85 1.01 1.33 13.10; Si88 3.97 4.05 13.03; Si91 1.15 5.23 13.02; N94 2.32 4.07 13.39; N99 -0.13 2.57 12.90; F133 2.13 1.53 14.25; O142 0.06 0.22 13.81; H143 2.06 3.38 14.09; H144 0.43 -0.49 14.33"}, "notes_on_the_results": {"doubts": ["The crystal's own narrow channels run straight through the slab, to its held back. Its lowest empty level lies at its back."]}, "run_times": ["search for the lowest product with the learned potential PET-MAD and D3(BJ) (144 atoms): 700 s on 16 vCPUs (AMD EPYC).", "search for the step's paths with the learned potential PET-MAD and D3(BJ) (144 atoms): 4,273 s on 16 vCPUs (AMD EPYC).", "starts for a second search with the learned potential PET-MAD and D3(BJ) (144 atoms): 381 s on 8 vCPUs (AMD EPYC).", "searches for saddles and their ends with a learned potential, and not DFT (144 atoms): 156 s on one shared H100.", "single points on a second search's paths with the learned potential PET-MAD and D3(BJ) (144 atoms): 85 s on 4 vCPUs (Intel Xeon).", "first guesses at the step's saddles with the learned potential PET-MAD and D3(BJ) (144 atoms): 318 s on 16 vCPUs (AMD EPYC).", "relaxations with a learned potential, and not DFT (144 atoms): 74 s on one shared H100.", "checks of the proposed structures with the learned potential PET-MAD and D3(BJ) (144 atoms): 23 s on 8 vCPUs (AMD EPYC).", "single points of a molecule or a capped cluster in HSE06-D3(BJ), ωB97M-V, r²SCAN+rVV10, in a triple-zeta basis, in PySCF, 6 runs (3 to 20 atoms): 12 to 179 s each on 8 vCPUs (AMD EPYC, Intel Xeon).", "CCSD(T) of a molecule or a capped cluster in a triple-zeta basis, with MP2 in a quadruple-zeta one, in PySCF, 5 runs (17 to 20 atoms): 223 to 858 s each on 16 vCPUs (AMD EPYC, Intel Xeon).", "CCSD(T) of a molecule or a capped cluster in a triple-zeta basis, with MP2 in a quadruple-zeta one, in PySCF (3 atoms): 6 s on 8 vCPUs (AMD EPYC)."]}